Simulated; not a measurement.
{"formula": "Tl2MgSnSe4", "space_group": "I-42m", "property": "refractive index and optical absorption", "method": {"name": "r²SCAN+rVV10 by independent particles, moved to HSE06's gap, without excitons, local fields, phonons or spin–orbit coupling", "program": "dft", "known_error": "In our tests on 54 crystals with direct gaps over 1.2 eV, it missed the refractive index measured below the gap by 3% on average, while Abbe numbers were about a quarter too high, and absorption near the edge was often only half the measured."}, "notes": ["If p, d or f levels of Tl form a band edge, spin–orbit coupling mixes them, which can brighten a weak or forbidden transition, though not one that parity forbids, and can shrink the spread between polarisations.", "The onsets share the error of HSE06's gap. In our tests on 56 compounds of Tl, Pb or Bi, HSE06 without spin–orbit coupling missed the measured gap by 0.5 eV on average, and was usually too wide.", "Coordinates of k are in the reciprocal axes of the conventional cell.", "The remaining notes are on the crystal's structure and ground state.", "Without spin–orbit coupling, a narrow gap in r²SCAN+rVV10 of a compound of Sb, Te, Hg or Tl can be too wide as well as too narrow.", "With spin–orbit coupling a gap in r²SCAN+rVV10 is usually too narrow, so it needn't be nearer the real one than the gap without."], "caution": "Some of these results are doubtful; see the notes after them.", "values": {"refractive_index_at_long_wavelengths": 2.86, "electronic_permittivity": 8.17, "refractive_index_at_589_nm": 3.31, "refractive_index_at_589_nm_by_polarisation": {"across c": 3.32, "along c": 3.27}, "birefringence_at_long_wavelengths": 0.071, "birefringence_at_589_nm": 0.048, "abbe_number": null, "onset_of_direct_absorption_at_1_per_μm_eV": 2.22, "onset_above_band_gap_eV": 1.15, "onset_of_direct_absorption_at_10_per_μm_eV": 2.62, "direct_absorption_at_589_nm_per_μm": 0.63, "efficiency_of_an_ideal_solar_cell_0.5_μm_thick_by_direct_absorption_percent": 9.1}, "structure": {"cell": {"a": 8.075, "c": 6.752}, "sites": [["Tl", "4c", 0, 0.5, 0], ["Mg", "2a", 0, 0, 0], ["Sn", "2b", 0, 0, 0.5], ["Se", "8i", 0.171, 0.171, 0.2573]], "relaxed_in": "r²SCAN+rVV10", "starting_structure": "a calculated one, made by putting other elements into a structure from the Materials Project or the Crystallography Open Database and relaxing it with the learned potential PET-OMat"}, "ground_state": {"method": "r²SCAN+rVV10", "program": "dft", "energy_above_hull_meV_per_atom": 0, "magnetic_order": "none"}, "notes_on_the_results": {"notes": ["Every transition is moved up by 0.18 eV, which makes the least direct gap 1.07 eV, as in HSE06. That is also its band gap.", "The transition across r²SCAN+rVV10's least direct gap, at the zone-boundary point k = (1, 0, 0), is forbidden or nearly so: its Kane energy 2|p|²/m is under 0.01 eV. The first transition at that point whose mean Kane energy is 1 eV or more lies 1.26 eV higher.", "Direct absorption that is under 1 per μm, but can still matter in a thick piece, begins at the least direct gap of 1.07 eV.", "Some polarisation reaches 1 per μm at 2.12 eV, and at 2.57 eV all of them do, a spread of 0.45 eV. By axis, it is first reached at 2.12 eV across c and 2.57 eV along c.", "Up to 8 eV, the mean ε₂, smoothed by 0.1 eV, has a peak of 13 at 5.0 eV.", "Light of 589 nm lies above the direct gap, so the index there is the real part of a complex one, which we haven't tested and which can change fast with the wavelength. The mean index rises by 0.4967 from 656 to 486 nm, for an Abbe number of 4.7, which doesn't count, since the crystal absorbs at or near those wavelengths.", "Sunlight (AM1.5G) offers 44.8 mA/cm² above the band gap of 1.07 eV, of which a film 500 nm thick on a mirror, with no reflection at its front, absorbs 13.2. With only the radiative loss of a perfect absorber with that gap, a film's efficiency would be 9.1%.", "Spin–orbit coupling, which is left out, narrows the least direct gap by 0.20 eV, and may move the onsets by as much. The absorption at 589 nm could then be much stronger."]}, "run_times": {"this_property": ["HSE06 single point with band energies (8 atoms, 4×4×4 k-mesh, bands at 1 k-point): 34 s on 16 vCPUs (AMD EPYC).", "r²SCAN+rVV10 single point with independent-particle optics (8 atoms, 144 k-points, 72-point k-mesh for the optics, 97 bands, k·p interpolation between the k-points): 67 s on 4 vCPUs (Intel Xeon).", "r²SCAN+rVV10 single point with independent-particle optics (8 atoms, 144 k-points, 1 k-point for the optics, 13 empty bands): 40 s on 4 vCPUs (Intel Xeon).", "Together these used 16 vCPU-minutes."]}}